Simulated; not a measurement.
{"material": "amorphous HfO₂", "defect": "Si in place of O", "method": "These results are calculated by density functional theory, in the hybrid HSE06 unless a key names another functional. The film is modelled by 6 periodic cells, with no surface, which were chosen from 12 for a low energy and a wide gap. First the learned potential PET-MAD-S 1.6 quenched them from the melt at about 70 K/ps, with springs to keep hot anions from pairing. r²SCAN then aged each by keeping whichever of over 100 local disturbances lowered it, and r²SCAN+rVV10 relaxed it to zero stress. Plain r²SCAN then relaxed its atoms once more. Each site is a random O atom of a cell. The film only relaxes about the defect, and isn't melted or annealed with it, so an impurity that was there during growth may be bonded otherwise. Our plane-wave PAW DFT code relaxed each charge at fixed volume and spin, first in r²SCAN (500 eV) from distorted starts and from the neighbouring charges' structures, and then in HSE06 (450 eV) from the best of those, at Γ. Spin–orbit coupling and zero-point motion are left out. Charged cells have Kumagai and Oba's correction, and vertical levels that of Gake et al., both in our own code, with the film's dielectric constants from perturbation theory in r²SCAN, at Γ in one to three of its cells.", "known_error": "In our tests, mostly on vacancies, H and main-group guests in oxides and nitrides, a site's thermodynamic level in HSE06 moved by 0.05 eV in VASP at the same structures (root mean square), by 0.2 in a cell four times as large, and by 0.2 with 60% more starts, which moved a mean of six sites by 0.1. Most hardly moved, and a few by 1 eV or more. Those starts moved HSE06's vertical levels by 0.4 eV, and formation energies in both HSE06 and r²SCAN by 0.2, apart from two sites in Si₃N₄. Where we compared them, HSE06's gaps of such cells lay from about 1.5 eV under measured ones (SiO₂ and AlN) to about 1 over (Nb₂O₅), so whether a level near an edge is in a real film's gap isn't settled.", "check_against_measurements": "In HSE06, eleven vertical levels in amorphous oxides were 0.9 eV from measured absorption, photoemission and detrapping energies (root mean square), which misses our bar of 0.6, though an absorption also has the attraction that these leave out. The error in a change was 1.2 eV, against 2.1 for predicting none. HSE06's thermodynamic levels in two silicate glasses failed against redox potentials in melts: under 80% of pairs were in order, and changes were worse than predicting none. A melt compensates each charge and these cells don't, and the errors follow the defect's charge, by about 1 eV for each unit.", "definitions": "A level is the Fermi level at which two relaxed charges are equal in energy, whatever barrier lies between them. A vertical level keeps the atoms of its first charge, and has no attraction between electron and hole. Each method's edges are its own highest filled and lowest empty levels of the same cell with nothing added. They can be tail states, and they and the film's own traps can lie on the miscoordinated atoms that a fast quench leaves. U is the level at which a charge gains an electron less that at which it loses one. It is given only at sites where every carrier is on or beside the defect, so its mean needn't be the difference of the mean levels. A carrier counts as spread if under about half of it lies in a sphere of 15 atoms' volume. So small a cell can't hold a shallow, hydrogen-like state. A state with no unpaired electron is spin-restricted. Each method has its own state of each charge, which is the lowest that it found, except that one with a spread carrier has to be 0.7 eV lower to count, and one with a carrier trapped elsewhere 0.5 eV. Charges that weren't tried can be lower, as the film itself can trap further carriers. A bond is any contact within 0.45 Å of the covalent radii's sum that no third atom bridges at over 80°. Formation energies have the Fermi level at the method's own valence edge, and exchange atoms with Si and O₂ molecules. They leave out what the glass itself gained, where undoing the defect shows a gain.", "charges_tried": ["+2", "+1", "0", "−1", "−2"], "sites": 5, "further_sites_left_out_as_their_cells_began_to_crystallise_in_the_search": ["site 2 of 6"], "levels": [{"charges": "+2/+1", "above_valence_edge_in_hse06_ev": {"mean": 3.99, "standard_deviation": 0.27, "sites": 5}, "below_conduction_edge_in_hse06_ev": {"mean": 1.67, "standard_deviation": 0.23, "sites": 5}, "above_valence_edge_by_site_in_hse06_ev": [4.29, 4.04, 3.65, 4.18, 3.78], "above_valence_edge_in_r2scan_ev": {"mean": 3.11, "standard_deviation": 0.29, "sites": 5}}, {"charges": "+1/0", "above_valence_edge_in_hse06_ev": {"mean": 3.64, "standard_deviation": 0.24, "sites": 5}, "below_conduction_edge_in_hse06_ev": {"mean": 2.02, "standard_deviation": 0.28, "sites": 5}, "above_valence_edge_by_site_in_hse06_ev": [3.96, 3.71, 3.66, 3.29, 3.56], "above_valence_edge_in_r2scan_ev": {"mean": 2.89, "standard_deviation": 0.23, "sites": 5}}, {"charges": "0/−1", "above_valence_edge_in_hse06_ev": {"mean": 4.54, "standard_deviation": 0.12, "sites": 5}, "below_conduction_edge_in_hse06_ev": {"mean": 1.11, "standard_deviation": 0.12, "sites": 5}, "above_valence_edge_by_site_in_hse06_ev": [4.55, 4.61, 4.59, 4.63, 4.33], "above_valence_edge_in_r2scan_ev": {"mean": 3.68, "standard_deviation": 0.14, "sites": 5}, "notes_on_hse06": ["At 1 of the 5 sites the spin changes on the atoms beside the Si, and hardly on the Si itself."]}, {"charges": "−1/−2", "above_valence_edge_in_hse06_ev": {"mean": 4.34, "standard_deviation": 0.56, "sites": 5}, "below_conduction_edge_in_hse06_ev": {"mean": 1.31, "standard_deviation": 0.59, "sites": 5}, "above_valence_edge_by_site_in_hse06_ev": [4.61, 4.71, 4.76, 3.44, 4.17], "above_valence_edge_in_r2scan_ev": {"mean": 3.59, "standard_deviation": 0.58, "sites": 5}, "notes_on_hse06": ["At 1 of the 5 sites the spin changes on the atoms beside the Si, and hardly on the Si itself."]}, {"charges": "+2/0", "above_valence_edge_in_hse06_ev": {"mean": 3.81, "standard_deviation": 0.2, "sites": 5}, "below_conduction_edge_in_hse06_ev": {"mean": 1.84, "standard_deviation": 0.19, "sites": 5}, "above_valence_edge_by_site_in_hse06_ev": [4.13, 3.87, 3.66, 3.73, 3.67], "above_valence_edge_in_r2scan_ev": {"mean": 3.0, "standard_deviation": 0.2, "sites": 5}}, {"charges": "0/−2", "above_valence_edge_in_hse06_ev": {"mean": 4.44, "standard_deviation": 0.29, "sites": 5}, "below_conduction_edge_in_hse06_ev": {"mean": 1.21, "standard_deviation": 0.32, "sites": 5}, "above_valence_edge_by_site_in_hse06_ev": [4.58, 4.66, 4.68, 4.03, 4.25], "above_valence_edge_in_r2scan_ev": {"mean": 3.64, "standard_deviation": 0.3, "sites": 5}}], "vertical_levels": [{"from_charge": "+1", "to_charge": "+2", "above_valence_edge_in_hse06_ev": {"mean": 2.22, "standard_deviation": 0.32, "sites": 5}, "below_conduction_edge_in_hse06_ev": {"mean": 3.44, "standard_deviation": 0.34, "sites": 5}, "above_valence_edge_by_site_in_hse06_ev": [2.64, 2.36, 2.29, 1.94, 1.85]}, {"from_charge": "+1", "to_charge": "0", "above_valence_edge_in_hse06_ev": {"mean": 4.52, "standard_deviation": 0.26, "sites": 5}, "below_conduction_edge_in_hse06_ev": {"mean": 1.13, "standard_deviation": 0.28, "sites": 5}, "above_valence_edge_by_site_in_hse06_ev": [4.87, 4.66, 4.5, 4.18, 4.4]}, {"from_charge": "0", "to_charge": "+1", "above_valence_edge_in_hse06_ev": {"mean": 2.75, "standard_deviation": 0.24, "sites": 5}, "below_conduction_edge_in_hse06_ev": {"mean": 2.9, "standard_deviation": 0.28, "sites": 5}, "above_valence_edge_by_site_in_hse06_ev": [3.05, 2.8, 2.79, 2.39, 2.73]}, {"from_charge": "0", "to_charge": "−1", "above_valence_edge_in_hse06_ev": {"mean": 5.42, "standard_deviation": 0.19, "sites": 4}, "below_conduction_edge_in_hse06_ev": {"mean": 0.21, "standard_deviation": 0.14, "sites": 4}, "above_valence_edge_by_site_in_hse06_ev": [5.41, null, 5.32, 5.69, 5.25], "notes_on_hse06": ["At 1 of the 5 sites there is no value, as a carrier lay away from the defect, the orbital nearest the gap wasn't the defect's, the changed state wasn't found on it, or a calculation failed. The mean leaves such sites out."]}, {"from_charge": "−1", "to_charge": "0", "above_valence_edge_in_hse06_ev": {"mean": 3.15, "standard_deviation": 0.63, "sites": 5}, "below_conduction_edge_in_hse06_ev": {"mean": 2.5, "standard_deviation": 0.67, "sites": 5}, "above_valence_edge_by_site_in_hse06_ev": [3.65, 3.39, 3.72, 2.28, 2.73]}, {"from_charge": "−1", "to_charge": "−2", "above_valence_edge_in_hse06_ev": {"mean": 5.12, "standard_deviation": 0.49, "sites": 4}, "below_conduction_edge_in_hse06_ev": {"mean": 0.56, "standard_deviation": 0.48, "sites": 4}, "above_valence_edge_by_site_in_hse06_ev": [5.3, 5.68, null, 4.53, 4.98], "notes_on_hse06": ["At 1 of the 5 sites there is no value, as a carrier lay away from the defect, the orbital nearest the gap wasn't the defect's, the changed state wasn't found on it, or a calculation failed. The mean leaves such sites out."]}, {"from_charge": "−2", "to_charge": "−1", "above_valence_edge_in_hse06_ev": {"mean": 3.13, "standard_deviation": 0.58, "sites": 5}, "below_conduction_edge_in_hse06_ev": {"mean": 2.52, "standard_deviation": 0.56, "sites": 5}, "above_valence_edge_by_site_in_hse06_ev": [3.72, 3.56, 2.53, 2.5, 3.35]}], "u_by_charge_in_hse06_ev": {"+1": {"mean": -0.35, "standard_deviation": 0.33, "sites": 5}, "0": {"mean": 0.91, "standard_deviation": 0.28, "sites": 5}, "−1": {"mean": -0.2, "standard_deviation": 0.56, "sites": 5}}, "states_in_hse06": [{"charge": "+2", "sites_by_where_its_carriers_lie": {"on or beside the defect": 5}, "sites_where_it_is_the_lowest_of_the_charges_tried_somewhere_in_the_gap": 5, "sites_by_unpaired_electrons": {"0": 5}, "sites_with_a_new_bond_between_anions": {"O–Si": 5}, "bonds_of_the_added_Si": {"O": {"mean_number": 2.0, "mean_length_angstrom": 1.73}, "Hf": {"mean_number": 1.8, "mean_length_angstrom": 3.0}}, "formation_energy_in_r2scan_ev": {"mean": 1.66, "standard_deviation": 0.23, "sites": 5}}, {"charge": "+1", "sites_by_where_its_carriers_lie": {"on or beside the defect": 5}, "sites_where_it_is_the_lowest_of_the_charges_tried_somewhere_in_the_gap": 1, "sites_by_unpaired_electrons": {"1": 5}, "sites_by_element_with_most_spin": {"Si": 5}, "sites_with_a_new_bond_between_anions": {"O–Si": 5}, "spin_on_the_added_Si_where_the_state_has_unpaired_electrons": {"mean": 0.5, "standard_deviation": 0.05, "sites": 5}, "bonds_of_the_added_Si": {"Hf": {"mean_number": 3.2, "mean_length_angstrom": 2.81}, "O": {"mean_number": 1.0, "mean_length_angstrom": 1.71}}, "formation_energy_in_r2scan_ev": {"mean": 4.77, "standard_deviation": 0.22, "sites": 5}}, {"charge": "0", "sites_by_where_its_carriers_lie": {"on or beside the defect": 5}, "sites_where_it_is_the_lowest_of_the_charges_tried_somewhere_in_the_gap": 5, "sites_by_unpaired_electrons": {"0": 5}, "sites_with_a_new_bond_between_anions": {"O–Si": 5}, "bonds_of_the_added_Si": {"Hf": {"mean_number": 3.4, "mean_length_angstrom": 2.76}, "O": {"mean_number": 1.0, "mean_length_angstrom": 1.78}}, "formation_energy_in_r2scan_ev": {"mean": 7.65, "standard_deviation": 0.34, "sites": 5}}, {"charge": "−1", "sites_by_where_its_carriers_lie": {"on or beside the defect": 5}, "sites_where_it_is_the_lowest_of_the_charges_tried_somewhere_in_the_gap": 3, "sites_by_unpaired_electrons": {"1": 5}, "sites_by_element_with_most_spin": {"Si": 4, "Hf": 1}, "sites_with_a_new_bond_between_anions": {"O–Si": 2}, "spin_on_the_added_Si_where_the_state_has_unpaired_electrons": {"mean": 0.4, "standard_deviation": 0.21, "sites": 5}, "bonds_of_the_added_Si": {"Hf": {"mean_number": 4.0, "mean_length_angstrom": 2.76}, "O": {"mean_number": 0.4, "mean_length_angstrom": 1.77}}, "formation_energy_in_r2scan_ev": {"mean": 11.34, "standard_deviation": 0.4, "sites": 5}}, {"charge": "−2", "sites_where_it_is_the_lowest_of_the_charges_tried_somewhere_in_the_gap": 5, "sites_by_unpaired_electrons": {"0": 5}, "bonds_of_the_added_Si": {"Hf": {"mean_number": 5.0, "mean_length_angstrom": 2.75}, "O": {"mean_number": 0.2, "mean_length_angstrom": 2.12}}, "formation_energy_in_r2scan_ev": {"mean": 14.93, "standard_deviation": 0.85, "sites": 5}}], "film": {"cells": 6, "atoms_in_a_cell": {"Hf": 36, "O": 72}, "atoms_of_all_its_cells_by_number_of_bonds_in_r2scan": {"Hf": {"5": 4, "6": 77, "7": 113, "8": 20, "9": 2}, "O": {"2": 9, "3": 265, "4": 152, "5": 6}}, "density_in_r2scan_rvv10_g_per_cm3": 9.64, "static_dielectric_constant_in_r2scan": 19.14, "electronic_dielectric_constant_in_r2scan": 4.52, "gap_in_hse06_ev": 5.62, "gap_in_r2scan_ev": 4.49, "cells_found_to_trap_one_hole_stably_with_nothing_added_in_hse06": "6 of 6", "level_of_that_hole_above_valence_edge_in_hse06_ev": {"mean": 1.0, "standard_deviation": 0.14, "sites": 6}, "cells_found_to_trap_one_electron_stably_with_nothing_added_in_hse06": "5 of 5", "level_of_that_electron_above_valence_edge_in_hse06_ev": {"mean": 5.04, "standard_deviation": 0.13, "sites": 5}}, "run_times": ["a batch of r²SCAN relaxations in our DFT code, 159 runs (108 atoms): 16 to 1,163 s each on 16 vCPUs (AMD EPYC).", "a batch of HSE06 relaxations in our DFT code, 48 runs (2 to 108 atoms): 22 to 733 s each on 16 vCPUs (AMD EPYC).", "a batch of HSE06 single points in our DFT code, 6 runs (108 atoms): 372 to 1,028 s each on 16 vCPUs (AMD EPYC)."]}